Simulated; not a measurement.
{"formula": "ZnIn3", "space_group": "R-3m", "property": "plasma frequency and Fermi velocity", "method": {"name": "r²SCAN", "program": "The DFT code and BoltzTraP2 26.3.1", "known_error": "In our tests on 28 metals, its plasma frequencies missed the measured ones by 13% in the median and were mostly too high, most of all in the magnets Fe and FeSn, at 1.7 and 2.6 times the measured."}, "notes": ["BoltzTraP2 interpolated the bands from 256 irreducible k-points. The sums over the Fermi surface are at 300 K, without spin–orbit coupling. The plasma frequency is Drude's, unscreened. All electrons are taken to have one mean free path λ, which isn't calculated. Correlations that make electrons heavier are left out."], "values": {"plasma_frequency_eV": 9.52, "rms_fermi_velocity_1e5_m_per_s": 15.1, "resistivity_times_mean_free_path_1e-16_ohm_m2": 8.5, "lowest_plasma_frequency_eV": 8.46, "highest_plasma_frequency_eV": 10.0, "resistivity_times_mean_free_path_along_best_axis_1e-16_ohm_m2": 7.71, "resistivity_times_mean_free_path_along_worst_axis_1e-16_ohm_m2": 10.7}, "structure": {"cell": {"a": 3.587, "c": 25.679}, "sites": [["Zn", "3a", 0, 0, 0], ["In", "3b", 0, 0, 0.5], ["In", "6c", 0, 0, 0.2581]], "relaxed_in": "r²SCAN", "starting_structure": "a calculated one from the Alexandria database"}, "ground_state": {"method": "r²SCAN", "program": "dft", "energy_above_hull_meV_per_atom": 60, "magnetic_order": "none"}, "notes_on_the_results": {"notes": ["The plasma frequency is 10.00 eV in the ab plane and 8.46 along c, with a root mean square of 9.52. On their own k-mesh, these sums have 0.36 states per eV and atom at the Fermi level.", "The resistivity times λ is 7.71 × 10⁻¹⁶ Ω m² in the ab plane and 10.7 along c, with a harmonic mean of 8.50."]}, "run_times": {"this_property": ["r²SCAN single point with band energies, 3 runs (4 atoms, 578 k-points): from 12 s (bands at 111 k-points) to 17 s (bands at 256 k-points) on 4 vCPUs (AMD EPYC), summing to 41 s.", "BoltzTraP2, band interpolation and Boltzmann transport, 2 runs (4 atoms, 5 bands): 9 s (111 irreducible k-points) and 9 s (256 irreducible k-points) on 4 vCPUs (AMD EPYC).", "Together these used 3.9 vCPU-minutes."]}}